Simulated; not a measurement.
{"formula": "Cs5FeO4", "space_group": "P2_1/c", "property": "magnetic ground state among collinear orders", "method": {"name": "r²SCAN+U+rVV10 (U = 2.5 eV on Fe)", "program": "dft", "known_error": "On oxides and halides with a U in our tests, it told rightly whether a magnet has a net moment or is an antiferromagnet in 158 of 184, missed measured ordered moments by 0.3 μB on average, and gave an order to 10 of 11 that really have none. Its competing phases and elements may have used any of our builds. Put on one zero, their energies agreed within 0.13 meV per atom in nine of ten, but about one magnetic run in fifty ended in another state."}, "notes": ["The moments are spins alone, and a site's is that within a sphere whose radius is about 0.4 of its atom's shortest bond.", "A label such as O1 counts that element's sites, in the structure's order.", "In our tests on oxides, the gap in r²SCAN with a U missed measured ones by 0.5 eV on average, and was about as often too wide as too narrow."], "caution": "Some of these results are doubtful; see the notes after them.", "structure": {"cell": {"a": 8.736, "b": 10.64, "c": 11.118, "beta": 97.4}, "sites": [["Cs", "4e", 0.036, 0.1689, 0.0334], ["Cs", "4e", 0.1124, 0.0065, 0.3605], ["Cs", "4e", 0.2732, 0.6475, 0.2379], ["Cs", "4e", 0.3926, 0.5348, 0.6376], ["Cs", "4e", 0.4432, 0.1906, 0.5241], ["Fe", "4e", 0.2199, 0.1701, 0.7694], ["O", "4e", 0.0202, 0.2326, 0.7854], ["O", "4e", 0.2048, 0.0766, 0.6206], ["O", "4e", 0.2888, 0.0637, 0.9054], ["O", "4e", 0.363, 0.1969, 0.258]], "relaxed_in": "r²SCAN+U+rVV10 (U = 2.5 eV on Fe)", "starting_structure": "a calculated one from the Materials Project"}, "values": {"magnetic_order": "antiferromagnetic", "kind_of_order_is_decided_in_this_method": true, "net_moment_μB_per_formula_unit": 0.0, "site_moments_μB": {"Fe": [3.7, -3.7], "O1": [0.18, -0.18], "O2": [0.16, -0.16], "O3": [0.16, -0.16], "O4": [0.18, -0.18]}, "list_of_orders": [{"order": "the ground state's order (spins opposed in all of the Fe–Fe pairs at 5.81 Å, all at 6.54 Å and none at 7.28 Å)", "energy_meV_per_magnetic_atom": -1.0}, {"order": "spins opposed in all of the Fe–Fe pairs at 5.81 Å, half at 6.54 Å and half at 7.28 Å", "energy_meV_per_magnetic_atom": -0.9}, {"order": "spins opposed in all of the Fe–Fe pairs at 5.81 Å, none at 6.54 Å and all at 7.28 Å", "energy_meV_per_magnetic_atom": -0.8}, {"order": "spins opposed in half of the Fe–Fe pairs at 5.81 Å, all at 6.54 Å and none at 7.28 Å", "energy_meV_per_magnetic_atom": -0.8}, {"order": "parallel spins", "energy_meV_per_magnetic_atom": 0}]}, "ground_state": {"method": "r²SCAN+U+rVV10", "program": "dft", "energy_above_hull_meV_per_atom": 0}, "notes_on_the_results": {"notes": ["By their coarse meshes of k-points, the list's energies can be several meV off.", "Spins are opposed in all of the Fe–Fe pairs at 5.81 Å and in all at 6.54 Å. The spins form (102) layers 2.1 to 2.3 Å apart, two up and two down.", "This is the lowest state found from 16 collinear starts. The list's distances and energies, per Fe, are from rougher runs with fewer k-points, on the structure relaxed from parallel spins. With the full k-points, and relaxed only where that promised a gain, this state lies 1.0 meV per Fe below parallel spins. Relaxing this order promised next to no gain, so its structure is the one to which the parallel start relaxed. The list leaves out further states, from −0.6 up."]}}